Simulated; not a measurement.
{"formula": "CsTa3O6(SeO3)2", "space_group": "P-3m1", "property": "an insulator's gap by GW with its levels iterated, and r²SCAN's screening held", "method": {"name": "evGW₀, starting from the crystal as relaxed in r²SCAN", "program": "VASP 6.6.1; our DFT code", "as_run": ["evGW₀, by VASP on top of our DFT code's G₀W₀, on the structure that r²SCAN relaxed in our DFT code, without spin–orbit coupling or phonons. The levels in G are iterated, while the orbitals and the screening stay r²SCAN's."], "by_quantity": ["band gap, least direct gap: evGW₀"], "in_general": "The quasiparticle levels are put back into the Green's function until they reproduce themselves, while the orbitals and the screening stay r²SCAN's. That suits s and p semiconductors, and fails where r²SCAN's bands are poor. Spin–orbit coupling and phonons are left out. On nine simple solids it missed measured gaps, with phonons' effect removed, by 0.1 eV on average and 0.4 at worst. Our DFT code calculates the first step and VASP the further cycles. Our own scripts extrapolate the first step in plane waves and k-points, add the cycles' change, and interpolate onto denser bands."}, "notes": ["evGW₀, by VASP on top of our DFT code's G₀W₀, on the structure that r²SCAN relaxed in our DFT code, without spin–orbit coupling or phonons. The levels in G are iterated, while the orbitals and the screening stay r²SCAN's."], "structure": {"cell": {"a": 5.549, "c": 10.662}, "sites": [["Cs", "1a", 0, 0, 0], ["Ta", "1b", 0, 0, 0.5], ["Ta", "2d", "1/3", "2/3", 0.3016], ["Se", "2d", "1/3", "2/3", 0.7501], ["O", "6i", 0.1658, 0.8342, 0.3918], ["O", "6i", 0.4925, 0.5075, 0.8233]], "relaxed_in": "r²SCAN", "starting_structure": "a measured one from the Crystallography Open Database"}, "values": {"band_gap_by_evGW₀_in_eV": 5.01, "least_direct_gap_by_evGW₀_in_eV": 5.01}, "notes_on_the_results": {"notes": ["Band gap by evGW₀: 5.01 eV, direct, at A. Other k-points, in another valley or along a flat band, lie so near an edge in energy that whether the gap is direct is too close to tell. Taken at face value, the valence band is 0.01 eV lower at Γ than at A, and the conduction band is about as high at Γ as at A.", "Between the two edge states r²SCAN gives a gap of 3.17 eV, one step of GW from it gives 4.73 and evGW₀ gives 5.01.", "One step keeps only the share Z of the correction, 0.75 at the top and 0.81 at the bottom, and iterating the levels restores part of the rest.", "Convergence: the first step is our DFT code's, extrapolated in its k-mesh and basis, with a remainder that is fitted to higher cutoffs in small cells. What the cycles add to it is VASP's, on 9 k-points with the screening cut off at 100 eV. The numerical error is about ±0.10 eV, its largest part from the first step's extrapolations.", "Spin–orbit coupling narrows r²SCAN's gap by 0.08 eV, which isn't included."], "on_the_method": {"caveats": ["The numerical error is about ±0.10 eV, its largest part from the first step's extrapolations."], "uncertainty_of_the_calculation": {"band gap": "0.1 eV"}}}, "run_times": {"this_calculation": ["Our DFT code, G₀W₀@r²SCAN quasiparticle energies with their ground state, 5 runs (18 atoms): from 16 s (4 k-points, 722 bands, 100 eV screening cutoff) to 90 s (4 k-points, 1,465 bands, 165 eV screening cutoff) on 4 vCPUs (Intel Xeon), summing to 3.9 min.", "Our DFT code, G₀W₀@r²SCAN quasiparticle energies with their ground state (18 atoms, 4 k-points, 2,804 bands, 260 eV screening cutoff): 68 s on 16 vCPUs (AMD EPYC).", "Our DFT code, r²SCAN single point with band energies (18 atoms, 48 k-points, bands at 5 k-points): 13 s on 4 vCPUs (Intel Xeon).", "Our DFT code, r²SCAN+SOC single point with band energies (18 atoms, 48 k-points, with a search for the band edges over many further k-points): 10 s on 16 vCPUs (AMD EPYC)."]}}